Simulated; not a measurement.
{"formula": "Ti2In5", "space_group": "P4/mbm", "property": "magnetic ordering temperature, exchange couplings and magnons", "method": {"name": "r²SCAN linear response, with a classical Monte Carlo", "program": "The DFT code and UppASD 6.0.2"}, "notes": ["The spins are turned slightly, with all the electrons free to relax, and the energy is mapped on E = −Σ J e·e over pairs of unit vectors, so a positive J favours parallel spins.", "The model leaves out anisotropy, which can hold a collinear order against a small gain.", "The Curie–Weiss temperature is much rougher than an ordering temperature, and can have the wrong sign where couplings compete.", "A coupling's neighbours are the number of such pairs that an atom of its first site has, on average.", "The remaining notes are on the crystal's structure and ground state.", "r²SCAN can give a metal moments that are too large, or that the real one lacks, and can choose the wrong order."], "caution": "Some of these results are doubtful; see the notes after them.", "structure": {"cell": {"a": 10.026, "c": 3.004}, "sites": [["Ti", "4g", 0.1798, 0.6798, 0], ["In", "2c", 0, 0.5, 0.5], ["In", "8j", 0.064, 0.207, 0.5]], "relaxed_in": "r²SCAN", "starting_structure": "a measured one from the Crystallography Open Database"}, "values": {"neel_temperature_K": null, "mean_field_temperature_K": null, "curie_weiss_temperature_K": 83, "model_keeps_the_order": false, "magnon_bandwidth_meV": null, "mean_spins_with_what_they_induce_μB": {"Ti": 0.81}, "chief_couplings": [{"pair": "Ti–Ti", "distance_Å": 3.0, "neighbours": 2, "spins": "parallel", "J_meV": 21.2}, {"pair": "Ti–Ti", "distance_Å": 5.21, "neighbours": 4, "spins": "opposed", "J_meV": 4.0}, {"pair": "Ti–Ti", "distance_Å": 5.92, "neighbours": 2, "spins": "parallel", "J_meV": -4.4}, {"pair": "Ti–Ti", "distance_Å": 6.01, "neighbours": 8, "spins": "opposed", "J_meV": -6.1}, {"pair": "Ti–Ti", "distance_Å": 6.01, "neighbours": 2, "spins": "parallel", "J_meV": 2.6}, {"pair": "Ti–Ti", "distance_Å": 7.95, "neighbours": 8, "spins": "opposed", "J_meV": 1.2}, {"pair": "Ti–Ti", "distance_Å": 7.95, "neighbours": 4, "spins": "parallel", "J_meV": 0.2}, {"pair": "Ti–Ti", "distance_Å": 9.57, "neighbours": 2, "spins": "parallel", "J_meV": 1.2}, {"pair": "Ti–Ti", "distance_Å": 10.41, "neighbours": 8, "spins": "opposed", "J_meV": -0.35}, {"pair": "Ti–Ti", "distance_Å": 10.41, "neighbours": 8, "spins": "opposed", "J_meV": 0.11}]}, "ground_state": {"method": "r²SCAN", "program": "dft", "energy_above_hull_meV_per_atom": 0, "magnetic_order": "antiferromagnetic"}, "notes_on_the_results": {"notes": ["In this calculation it is a metal.", "All of one atom's couplings add up to: Ti +68.9 meV. In such a sum each counts as positive where it favours this order. The model fades them out between 12 and 24 Å, and each sum is of the faded ones, though the chief couplings are given whole. In the model, parallel spins lie 24 meV per spin above this order, with the structure held.", "Cooled in UppASD, the model ends in a spiral or canted state, 1.7 meV per spin below this order. That gain is 4.8% of the cooled state's energy. In that state the Ti–Ti pairs at 5.92 Å that are parallel in this order have a mean cosine of −0.18, and the Ti–Ti pairs at 6.01 Å that are opposed in this order have a mean cosine of −0.63.", "In a classical Monte Carlo (UppASD) the cooled state orders at 150 K, against 280 K in mean field. Since that state isn't the collinear order that was calculated, neither of its temperatures is given as a value. Couplings from small turns may not hold so far from the calculated order, so they suggest only that turning some spins would lower it. Moments this small change their size as they turn, which the model leaves out, so the temperatures may be wrong by a factor of two or more.", "The response is on a k-mesh of 324 points, with a smearing of 0.1 eV.", "A metal's distant couplings converge slowly. In our test on 142 metals of up to 16 atoms, by the force theorem, a k-mesh 1.5 times as fine, with the couplings faded out by 36 Å, changed the mean-field temperature by a median 1%. It changed those stiffnesses and magnon speeds that we would give as values by a median 3%, and one in ten by over 14%, and it reversed the order's stability against small turns in 9 of the metals."]}, "run_times": {"this_property": ["r²SCAN single point (14 atoms, 81 k-points, spin-polarised, light settings): 49 s on 4 vCPUs (Intel Xeon).", "r²SCAN single point with exchange couplings (14 atoms, 324 k-points, spin-polarised): 7.5 min on 16 vCPUs (Intel Xeon).", "UppASD, classical Heisenberg Monte Carlo temperature scan with the model's ground state (4 spins and 1,516 couplings per cell, supercells of some thousands of spins): 33 min on 2 vCPUs (AMD EPYC).", "Together these used 3.2 vCPU-hours."]}}